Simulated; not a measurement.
{"formula": "Ca2CuO3", "space_group": "Immm", "property": "the elastic constants, and the bulk, shear and Young's moduli, in HSE06+D3", "method": {"name": "small strains in HSE06, starting from the crystal as relaxed in HSE06+D3", "program": "dft", "run_in": "HSE06+D3", "as_run": ["The DFT code strained the relaxed crystal in HSE06+D3. Its stresses aren't corrected for its coarse k-mesh, since we make no such correction for a magnetic insulator."], "by_quantity": ["bulk modulus: HSE06+D3, Hill's mean"], "in_general": "The crystal is relaxed in HSE06, with D3 dispersion if its ground state is in HSE06+D3 or has layers, chains or molecules, and strained slightly along each independent direction, in its magnetic order. Each cell's atoms are relaxed on a coarse k-mesh, and r²SCAN's change of stress on a fine one corrects for that, except in magnetic, correlated or nearly gapless insulators. The moduli are Hill's means at 0 K. The DFT code relaxes the crystal and each strained cell's atoms, and gives the stresses. Our own scripts combine them and fit the constants."}, "notes": ["The DFT code strained the relaxed crystal in HSE06+D3. Its stresses aren't corrected for its coarse k-mesh, since we make no such correction for a magnetic insulator."], "values": {"bulk_modulus_in_HSE06+D3_in_GPa": 133, "shear_modulus_in_HSE06+D3_in_GPa": 78, "Young's_modulus_in_HSE06+D3_in_GPa": 195}, "structure": {"cell": {"a": 3.189, "b": 3.735, "c": 12.093}, "sites": [["Ca", "4i", 0, 0, 0.3493], ["Cu", "2a", 0, 0, 0], ["O", "2d", 0.5, 0, 0.5], ["O", "4i", 0, 0, 0.1608]], "relaxed_in": "HSE06+D3", "starting_structure": "a measured one from the Crystallography Open Database"}, "notes_on_the_results": {"notes": ["Elastic constants in GPa (atoms relaxed under strains of about 1%, x along a and y in the plane of a and b, averaged over magnetic domains): C₁₁ = 205, C₁₂ = 40.6, C₁₃ = 46.1, C₂₂ = 314, C₂₃ = 127, C₃₃ = 299, C₄₄ = 124, C₅₅ = 47.7, C₆₆ = 48.3.", "A polycrystal, by Hill's mean: bulk modulus 133 GPa, shear modulus 77.5 GPa, Young's modulus 195 GPa, Poisson's ratio 0.26."]}, "run_times": {"this_calculation": ["HSE06+D3 relaxation in a fixed cell for the elastic constants, 9 runs (12 atoms, 36 k-points, spin-polarised): from 14 s (3 steps) to 34 s (4 steps) on 16 vCPUs, summing to 3.5 min."]}}